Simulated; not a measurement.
{"material": "amorphous Si₃₈H₃₅N₂₇ at 2.098 g/cm³", "nominal_atomic_percent": {"H": 35.0, "N": 27.0, "Si": 38.0}, "how_its_cells_were_made": "Learned potentials (NEPs) cooled 6 melts of about 132 atoms (starting temperature 3200 to 3600 K) at 7.6 to 29 K/ps, at the stated density. Of several coolings of each, the amorphous one of lowest energy was annealed by the learned potential PET-MAD. The amorphous ones were 1 from NEP89 and 5 from the NEP fitted to PBEsol. VASP, in r²SCAN+rVV10 without spin, then relaxed each glass's atoms at 0 K. Springs hindered gas molecules from forming while it was hot. The density is an input. So fast a quench leaves far more dangling bonds than a real film has, and the composition may really crystallise or unmix.", "cell": "Number 6 of 6. One cell's values scatter about the glass's.", "atoms_in_the_cell": {"H": 47, "N": 35, "Si": 50}, "structure": {"method": "A learned potential's quench, last relaxed in r²SCAN+rVV10 by our DFT code.", "cubic_cell_side_angstrom": 11.54, "positions_angstrom": {"H": [[9.68, 5.74, 1.79], [6.79, 10.59, 9.59], [1.93, 10.16, 3.38], [9.05, 2.58, 6.53], [10.87, 6.63, 6.78], [9.62, 8.88, 2.9], [7.89, 4.15, 5.77], [8.3, 3.95, 11.43], [6.46, 9.45, 7.52], [8.38, 9.78, 4.15], [0.42, 8.62, 3.41], [3.17, 8.27, 0.92], [0.86, 7.02, 8.52], [7.38, 5.65, 0.98], [10.45, 7.67, 1.09], [6.85, 11.01, 2.62], [4.61, 1.61, 0.39], [1.43, 0.88, 5.1], [2.0, 0.72, 2.24], [8.75, 6.18, 0.01], [1.21, 6.65, 4.12], [8.42, 2.52, 4.08], [0.54, 1.28, 0.73], [5.24, 3.59, 6.18], [2.48, 5.59, 9.2], [10.33, 8.34, 5.11], [6.44, 1.07, 9.83], [3.1, 4.48, 6.77], [6.55, 6.74, 2.94], [2.44, 10.83, 5.67], [5.41, 5.73, 4.68], [1.22, 7.79, 1.81], [10.73, 9.55, 8.21], [10.62, 3.79, 6.67], [8.43, 8.79, 8.41], [3.42, 6.6, 5.66], [11.33, 9.9, 1.48], [8.94, 4.29, 7.77], [2.98, 8.74, 5.89], [0.23, 6.7, 0.24], [1.34, 9.79, 7.45], [5.7, 9.16, 3.57], [6.98, 8.1, 1.64], [6.14, 10.77, 5.69], [4.13, 7.49, 3.54], [3.52, 7.56, 8.19], [7.94, 6.32, 4.64]], "N": [[9.8, 3.12, 1.95], [2.45, 1.88, 10.48], [8.78, 1.19, 8.63], [9.9, 4.68, 4.18], [2.78, 3.29, 1.36], [10.15, 7.55, 9.83], [4.31, 2.51, 8.41], [4.29, 11.4, 3.24], [0.55, 4.76, 2.38], [0.98, 4.27, 5.12], [4.95, 5.08, 1.59], [4.35, 3.98, 10.72], [5.21, 9.81, 1.02], [4.81, 2.7, 3.14], [11.33, 1.17, 9.75], [10.89, 10.8, 4.59], [0.5, 3.69, 11.27], [8.58, 0.21, 5.76], [9.4, 10.44, 10.26], [6.85, 3.47, 9.09], [4.01, 1.3, 5.77], [10.83, 2.09, 4.46], [4.48, 6.78, 10.56], [9.18, 0.42, 2.86], [1.52, 8.15, 10.55], [6.41, 1.37, 4.35], [6.49, 1.44, 7.15], [2.47, 5.77, 0.51], [10.99, 0.81, 6.9], [7.33, 1.97, 1.64], [3.13, 5.02, 3.6], [9.08, 1.32, 11.51], [2.02, 1.05, 7.8], [4.93, 5.32, 8.31], [7.12, 4.27, 3.25]], "Si": [[4.15, 5.47, 0.08], [3.74, 6.34, 9.01], [0.23, 7.06, 10.19], [10.94, 3.68, 5.11], [8.61, 2.78, 0.73], [9.67, 9.1, 9.15], [5.52, 10.32, 2.67], [9.19, 10.99, 4.31], [1.5, 4.39, 0.97], [6.89, 0.51, 5.75], [7.14, 1.77, 8.74], [4.07, 6.27, 4.38], [3.53, 9.83, 0.56], [4.68, 1.28, 4.14], [3.92, 3.98, 2.49], [11.48, 9.18, 4.68], [11.53, 0.7, 5.25], [0.79, 6.87, 7.03], [1.56, 8.89, 6.29], [1.45, 5.23, 3.77], [3.8, 10.6, 8.74], [3.07, 0.13, 6.71], [6.51, 5.49, 2.16], [3.61, 2.63, 11.53], [5.88, 9.64, 8.88], [9.29, 6.0, 10.19], [0.21, 3.75, 8.07], [6.59, 2.59, 3.11], [8.51, 10.0, 0.19], [9.57, 2.04, 3.28], [9.67, 0.63, 10.05], [11.34, 4.78, 10.08], [0.77, 1.93, 10.98], [2.01, 9.91, 10.26], [6.55, 8.8, 0.4], [10.37, 4.64, 2.48], [5.0, 2.28, 6.84], [9.31, 1.19, 6.98], [8.17, 4.87, 4.51], [0.41, 1.45, 8.15], [6.02, 7.58, 10.05], [10.12, 9.04, 1.52], [3.22, 1.29, 9.05], [7.87, 4.86, 8.64], [8.26, 0.45, 1.35], [5.13, 3.84, 9.18], [1.83, 7.37, 0.54], [6.31, 6.4, 7.82], [2.76, 11.01, 2.48], [1.66, 4.78, 6.65]]}}, "density": {"method": "It's an input.", "g_per_cm3": 2.1}, "pressure": {"method": "The static pressure at that density, in r²SCAN+rVV10 by our DFT code.", "known_error": "It was within 1.5 GPa of VASP's in 19 films. It depends on the quench, and isn't a prediction of a deposited film's stress.", "gpa": 1.4}, "thermal_conductivity": {"method": "Calculated by the harmonic theory of Allen and Feldman, in r²SCAN+rVV10 without spin, by our plane-wave PAW DFT code. That relaxed the cell's atoms again at its volume, to 0.003 eV/Å, and found its force constants by perturbation theory, at 500 eV and the k-point (¼, ¼, ¼). They were interpolated to 4×4×4 wavevectors. The long-ranged forces of the Born charges are left out in this cell, where the filled and empty levels at that k-point, which may be a defect's, lie within 0.5 eV, and the levels there are smeared by 0.05 eV. A mode's diffusivity sums its couplings to the others by the heat flux, and we gave that sum's delta function a Gaussian's standard deviation of 1.6 meV, which is four spacings of the lower half of the modes. The modes have Bose–Einstein statistics, and the structure is frozen at every temperature. Anharmonicity, the long free paths of sound waves, any electrons' heat and a film's interfaces are left out.", "known_error": "It failed its check, and can read far too low. For 17 films of silicon nitride, silicon and carbon at room temperature, it gave a median 0.7 of the measured value, and 0.4 to 1.0 for eight in ten. It told them apart no better than one constant does. Hydrogenated silicon came out at a third of the measured value, and a bulk diamond-like carbon at under a tenth. Three carbon films read 0.8 to 1.5 at room temperature, and 0.4 to 0.9 at 100 K.", "at_300_k_w_per_m_k": 0.625, "along_x_y_and_z_at_300_k_w_per_m_k": [0.681, 0.505, 0.689], "by_temperature_w_per_m_k": {"100 K": 0.303, "150 K": 0.425, "200 K": 0.512, "250 K": 0.576, "300 K": 0.625, "400 K": 0.691, "500 K": 0.732, "600 K": 0.758}}, "run_times": ["r²SCAN+rVV10 relaxation, perturbation theory and Allen–Feldman sums in our DFT code (132 atoms): 1,506 s on 16 vCPUs (AMD EPYC)."]}